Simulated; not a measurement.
{"formula": "BePo", "space_group": "F-43m", "property": "effective masses", "method": {"name": "r²SCAN without spin–orbit coupling or phonons, as the bare bands' conductivity masses, averaged over each edge's carriers at 300 K", "program": "The DFT code and BoltzTraP2 26.3.1", "known_error": "Without spin–orbit coupling, masses in compounds of Tl, Pb, Bi, Po or At can be far off, and in our tests on two lead chalcogenides were about four times the measured ones or more."}, "notes": ["The distance to the next band is the least at one k-point, among the states within 0.1 eV of the edge.", "Spin–orbit coupling on its heavy atoms can change the masses markedly.", "Spin–orbit coupling splits a degenerate valence top, and in our tests on nine cubic crystals made the holes' density-of-states mass 1.8 times lighter.", "The remaining notes are on the crystal's structure and ground state.", "Nearly all the compounds of Po from which the hull is built are copies of like elements' compounds, so a missing competing phase is likelier than usual.", "Without spin–orbit coupling, the gap in r²SCAN of a compound of Pb, Bi or Po can be far wider than the real one, as it is in PbTe and Bi₂Te₃.", "With spin–orbit coupling a gap in r²SCAN is usually too narrow, so it needn't be nearer the real one than the gap without."], "values": {"electron_mass_mₑ": 0.36, "electron_density_of_states_mass_mₑ": 0.93, "effective_density_of_conduction_states_at_300_K_per_cm3": 2.3e+19, "conduction_bottom_at": "X", "distance_to_the_next_conduction_band_eV": 0.87, "hole_mass_mₑ": 0.37, "hole_density_of_states_mass_mₑ": 1.2, "effective_density_of_valence_states_at_300_K_per_cm3": 3.4e+19, "valence_top_at": "Γ", "distance_to_the_next_valence_band_eV": 0.0}, "structure": {"cell": {"a": 5.87}, "sites": [["Be", "4a", 0, 0, 0], ["Po", "4c", 0.25, 0.25, 0.25]], "relaxed_in": "r²SCAN", "starting_structure": "a calculated one from the Materials Cloud three-dimensional crystals database, as copied in the data set Massive Atomic Diversity"}, "ground_state": {"method": "r²SCAN", "program": "dft", "energy_above_hull_meV_per_atom": 0, "magnetic_order": "none"}, "notes_on_the_results": {"notes": ["Three bands meet at the valence top."]}, "run_times": {"this_property": ["r²SCAN single point with band energies, 7 runs (2 atoms, 6×6×6 k-mesh): from 2 s (bands at 1 k-point) to 8 s (bands at 320 k-points) on 4 vCPUs (AMD EPYC), summing to 39 s.", "BoltzTraP2, band interpolation and Boltzmann transport (2 atoms, 4 bands, 659 irreducible k-points): 39 s on 4 vCPUs (Intel Xeon).", "Together these used 5.2 vCPU-minutes."]}}